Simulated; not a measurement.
{"formula": "BaMg9Ag3", "space_group": "C2/m", "property": "relaxed structure and formation energy", "method": {"name": "r²SCAN", "program": "dft", "known_error": "On alloys and other crystals with few anions or none in our tests, it missed measured formation enthalpies by 0.05 eV per atom and volumes by 1.5% on average. Its competing phases and elements may have used any of our builds. Put on one zero, their energies agreed within 0.13 meV per atom in nine of ten, but about one magnetic run in fifty ended in another state."}, "notes": ["A learned potential took the relaxation's first steps, and DFT finished it. No distortion of lower symmetry was looked for, except any that an order of spins or orbitals brings, so the crystal may be unstable against one.", "The hull is built from a list of measured and predicted phases of these elements, in the same method. Most of those were relaxed by a learned potential and then loosely by DFT, which in a few left the potential's cell as it was.", "In our tests the cohesive energies of 22 transition metals missed by 0.4 eV per atom on average, and a compound carries its elements' errors in proportion.", "The states at the Fermi level are averaged over about 0.1 eV.", "A label such as Mg1 counts that element's sites, in the structure's order.", "The formation energy is relative to bcc Ba, hcp Mg and fcc Ag.", "Our list of phases has no other structure of this formula, so none was compared."], "structure": {"cell": {"a": 5.665, "b": 14.736, "c": 7.511, "beta": 108.43}, "sites": [["Ba", "2a", 0, 0, 0], ["Mg", "2c", 0, 0, 0.5], ["Mg", "8j", 0.0935, 0.3861, 0.2217], ["Mg", "8j", 0.1527, 0.181, 0.3433], ["Ag", "2d", 0, 0.5, 0.5], ["Ag", "4e", 0.25, 0.25, 0]], "relaxed_in": "r²SCAN", "before_relaxation": {"source": "a calculated one from the Alexandria database", "space_group": "C2/m", "cell": {"a": 5.703, "b": 14.69, "c": 7.689, "beta": 110.46}, "sites": [["Ba", "2a", 0, 0, 0], ["Mg", "2c", 0, 0, 0.5], ["Mg", "8j", 0.0984, 0.3868, 0.2185], ["Mg", "8j", 0.1657, 0.1795, 0.3437], ["Ag", "2d", 0, 0.5, 0.5], ["Ag", "4e", 0.25, 0.25, 0]]}}, "values": {"formation_energy_eV_per_atom": -0.125, "energy_above_hull_meV_per_atom": 31, "cohesive_energy_eV_per_atom": 2.13, "band_gap_eV": 0.0, "states_at_fermi_level_per_eV_per_atom": 0.47, "unenhanced_sommerfeld_coefficient_mJ_per_K2_per_mol_of_atoms": 1.12, "density_g_per_cm3": 3.79, "volume_Å3_per_atom": 22.88, "magnetic_order": "none", "dimensions_of_bonding": 3, "is_polar": false, "nearest_neighbours_Å": {"Ag–Ag": 2.83, "Mg–Ag": 2.83, "Ba–Mg": 3.62}, "neighbours": {"Ba": "14 Mg (4 at 3.62, 8 at 3.65 and 2 at 3.76 Å) and 6 Ag (2 at 3.92 and 4 at 3.95 Å)", "Mg1": "2 Ag at 2.83 Å, 8 Mg (4 at 3.07 and 4 at 3.15 Å) and 2 Ba at 3.76 Å [icosahedron]", "Mg2": "3 Ag (1 at 2.86 and 2 at 2.92 Å), 7 Mg at 3.07 to 3.36 Å and 2 Ba at 3.65 Å [distorted icosahedron]", "Mg3": "3 Ag (1 at 2.98, 1 at 3.03 and 1 at 3.30 Å), 9 Mg at 3.04 to 3.49 Å and 1 Ba at 3.62 Å", "Ag1": "10 Mg (2 at 2.83, 4 at 2.86 and 4 at 3.30 Å) and 2 Ba at 3.92 Å [icosahedron]", "Ag2": "2 Ag at 2.83 Å, 8 Mg (4 at 2.92, 2 at 2.98 and 2 at 3.03 Å) and 2 Ba at 3.95 Å [icosahedron]"}, "lowest_mixture_of_other_formulas": [{"formula": "BaMg9Ag2", "space_group": "I4_1/amd", "share_of_atoms": 0.739, "formation_energy_eV_per_atom": -0.14, "structure_is_from": "Alexandria"}, {"formula": "MgAg", "space_group": "Pm-3m", "share_of_atoms": 0.154, "formation_energy_eV_per_atom": -0.211, "structure_is_from": "the Materials Project"}, {"formula": "BaMg4Ag2", "space_group": "P4_2/mnm", "share_of_atoms": 0.108, "formation_energy_eV_per_atom": -0.191, "structure_is_from": "Alexandria"}], "energy_above_that_mixture_meV_per_atom": 31}, "notes_on_the_results": {"notes": ["The relaxed crystal is itself among the listed phases, one from Alexandria.", "No moments survive from a start with parallel spins."]}, "run_times": {"relaxation_and_ground_state": ["The learned potential PET-MAD, first guess at the structure, which DFT may not use (13 atoms): 13 s on 4 vCPUs (AMD EPYC).", "r²SCAN single point, 2 runs (13 atoms): 14 s (120 k-points, light settings) and 23 s (36 k-points, spin-polarised) on 4 vCPUs (AMD EPYC).", "r²SCAN single point, 2 runs (13 atoms): 9 s (375 k-points) and 11 s (120 k-points, spin-polarised, light settings) on 16 vCPUs (AMD EPYC).", "r²SCAN relaxation, 2 runs (13 atoms): 15 s (160 k-points, 5 steps) and 25 s (375 k-points, 4 steps) on 16 vCPUs (AMD EPYC).", "r²SCAN single point with band energies (13 atoms, 192 k-points, bands at 243 k-points): 16 s on 16 vCPUs (AMD EPYC).", "Together these used 24 vCPU-minutes."]}}